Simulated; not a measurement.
{"material": "amorphous As₃₅Ge₁₅Se₅₀", "nominal_atomic_percent": {"As": 35.0, "Ge": 15.0, "Se": 50.0}, "how_its_cells_were_made": "A learned potential (a NEP) cooled 6 melts of about 100 atoms (starting temperature 1200 K) at 0.7 K/ps, under 0.3 GPa, and another, PET-MAD, annealed them. VASP, in r²SCAN+rVV10 without spin, then relaxed each glass's atoms and volume at 0 K. The melts were cooled under a load, which was chosen to bring six trial glasses near their measured densities. So fast a quench leaves more disorder than a real glass has, and the composition may really crystallise or unmix.", "cell": "Number 6 of 6. One cell's values scatter about the glass's.", "atoms_in_the_cell": {"As": 36, "Ge": 15, "Se": 51}, "structure": {"method": "A learned potential's quench, last relaxed in r²SCAN+rVV10 by our DFT code.", "cubic_cell_side_angstrom": 14.52, "positions_angstrom": {"As": [[8.55, 11.18, 10.36], [14.48, 11.0, 1.27], [1.22, 14.14, 3.31], [5.11, 3.24, 9.75], [0.53, 1.58, 12.7], [5.31, 12.02, 6.07], [3.57, 11.13, 0.71], [9.17, 13.54, 9.8], [8.66, 3.57, 4.01], [8.78, 8.2, 7.66], [0.05, 9.2, 2.97], [1.92, 11.88, 2.43], [3.29, 13.91, 4.63], [1.22, 7.9, 1.2], [11.18, 3.22, 1.67], [11.35, 4.0, 9.15], [11.54, 10.07, 11.31], [11.47, 12.07, 12.69], [3.42, 8.91, 1.91], [2.71, 3.66, 10.26], [9.5, 10.63, 12.58], [1.8, 13.01, 11.27], [1.65, 5.9, 2.66], [11.53, 2.71, 13.82], [9.26, 1.79, 2.32], [3.37, 11.25, 12.04], [6.07, 5.54, 9.65], [9.69, 4.14, 12.85], [12.96, 1.7, 2.45], [4.71, 2.32, 3.03], [2.38, 9.93, 3.93], [6.28, 13.64, 1.24], [13.55, 4.13, 13.88], [2.94, 2.38, 12.4], [3.42, 1.3, 6.17], [6.47, 5.58, 6.1]], "Ge": [[7.39, 0.54, 6.35], [1.25, 9.43, 10.41], [6.86, 13.34, 12.63], [11.39, 7.34, 13.83], [12.94, 12.45, 2.51], [13.1, 9.43, 7.83], [0.52, 6.72, 5.65], [11.77, 9.07, 2.31], [10.12, 9.26, 5.83], [5.03, 5.04, 12.91], [10.15, 1.95, 6.62], [7.15, 4.64, 1.36], [13.96, 6.23, 9.12], [7.09, 9.06, 6.12], [1.93, 1.49, 9.4]], "Se": [[1.3, 13.92, 13.46], [5.64, 11.33, 1.82], [9.88, 8.38, 0.77], [13.98, 13.13, 4.57], [2.69, 6.91, 4.66], [6.38, 11.36, 11.39], [14.0, 5.79, 3.73], [7.61, 2.39, 0.67], [6.11, 3.15, 11.94], [12.92, 8.85, 12.86], [5.31, 10.0, 7.33], [7.59, 0.35, 11.01], [9.6, 14.34, 5.72], [11.17, 7.78, 4.39], [14.39, 0.99, 10.46], [12.59, 14.31, 1.04], [4.65, 6.67, 11.23], [8.98, 5.51, 2.55], [2.98, 4.33, 13.91], [12.79, 6.01, 0.7], [10.85, 3.56, 5.02], [6.21, 13.55, 7.74], [4.94, 14.09, 13.8], [8.0, 2.46, 7.59], [14.14, 10.85, 9.43], [11.89, 1.81, 8.2], [1.39, 7.1, 10.11], [9.79, 3.01, 10.72], [3.4, 10.24, 9.84], [6.57, 6.24, 14.25], [0.11, 3.0, 1.24], [0.1, 5.01, 7.21], [8.37, 10.67, 4.92], [13.31, 4.4, 10.48], [6.37, 7.41, 4.59], [4.95, 6.52, 7.77], [0.47, 8.92, 6.51], [1.24, 1.25, 7.13], [2.95, 12.38, 6.41], [8.68, 5.9, 7.06], [8.31, 13.18, 14.51], [10.9, 11.35, 2.81], [1.4, 9.95, 12.72], [3.51, 14.42, 10.29], [11.23, 13.72, 10.97], [10.37, 6.27, 11.99], [11.52, 10.9, 6.89], [5.33, 4.59, 2.92], [6.43, 0.89, 4.18], [12.03, 7.55, 8.8], [2.93, 2.96, 4.5]]}}, "density": {"method": "The volume that VASP's r²SCAN+rVV10 gave after the learned potential's quench.", "known_error": "It was about 4% under the measured density in 32 chalcogenide glasses and films.", "g_per_cm3": 4.24}, "thermal_conductivity": {"method": "Calculated by the harmonic theory of Allen and Feldman, in r²SCAN+rVV10 without spin, by our plane-wave PAW DFT code. That relaxed the cell's atoms again at its volume, to 0.003 eV/Å, and found its force constants by perturbation theory, at 300 eV and Γ. They were interpolated to 4×4×4 wavevectors, with the long-ranged forces of the Born charges. A mode's diffusivity sums its couplings to the others by the heat flux, and we gave that sum's delta function a Gaussian's standard deviation of 0.42 meV, which is four spacings of the lower half of the modes. The modes have Bose–Einstein statistics, and the structure is frozen at every temperature. Anharmonicity, the long free paths of sound waves, any electrons' heat and a film's interfaces are left out.", "known_error": "It usually reads low, and it failed its check on changes. For about 35 chalcogenide glasses and films at room temperature, it gave a median of about 0.75 of the measured value, and 0.6 to 1.15 for eight in ten. Most bulk selenides read about 0.7, as did Ge₂Sb₂Te₅, the best-measured film, while one laboratory's films and two Te-rich glasses mostly read high. It followed the changes among bulk Ge–Ga–Se glasses, but among like tellurides it did worse than assuming none. Other temperatures are unchecked, and many such glasses soften or crystallise below 600 K.", "at_300_k_w_per_m_k": 0.132, "along_x_y_and_z_at_300_k_w_per_m_k": [0.125, 0.129, 0.142], "by_temperature_w_per_m_k": {"100 K": 0.118, "150 K": 0.126, "200 K": 0.129, "250 K": 0.131, "300 K": 0.132, "400 K": 0.133, "500 K": 0.134, "600 K": 0.134}}, "dielectric_response": {"method": "Perturbation theory in r²SCAN+rVV10 by our DFT code, on one shifted k-point, with the ions' part from the harmonic modes at Γ. One soft mode can dominate that part in a cell.", "known_error": "These weren't checked against measurements, and defect levels in a quenched cell's gap can inflate them. In 99 chalcogenide cells the electronic constant was a median 6% above that of a method in VASP, and the static one 9%.", "electronic_dielectric_constant": 7.17, "static_dielectric_constant": 9.69, "mean_born_charges_e": {"As": 0.75, "Ge": 2.35, "Se": -1.22}}, "run_times": ["r²SCAN+rVV10 relaxation, perturbation theory with a field and Allen–Feldman sums in our DFT code (102 atoms): 1,261 s on 16 vCPUs (AMD EPYC)."]}